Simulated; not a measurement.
{"formula": "Ca4LaAg5", "space_group": "P4/mmm", "property": "plasma frequency and Fermi velocity", "method": {"name": "r²SCAN", "program": "The DFT code and BoltzTraP2 26.3.1", "known_error": "In our tests on 28 metals, its plasma frequencies missed the measured ones by 13% in the median and were mostly too high, most of all in the magnets Fe and FeSn, at 1.7 and 2.6 times the measured."}, "notes": ["BoltzTraP2 interpolated the bands from 1368 irreducible k-points. The sums over the Fermi surface are at 300 K, without spin–orbit coupling. The plasma frequency is Drude's, unscreened. All electrons are taken to have one mean free path λ, which isn't calculated. Correlations that make electrons heavier are left out."], "values": {"plasma_frequency_eV": 4.51, "rms_fermi_velocity_1e5_m_per_s": 5.02, "resistivity_times_mean_free_path_1e-16_ohm_m2": 13.6, "lowest_plasma_frequency_eV": 3.85, "highest_plasma_frequency_eV": 4.81, "resistivity_times_mean_free_path_along_best_axis_1e-16_ohm_m2": 11.8, "resistivity_times_mean_free_path_along_worst_axis_1e-16_ohm_m2": 19.2}, "structure": {"cell": {"a": 3.69, "c": 18.767}, "sites": [["Ca", "2g", 0, 0, 0.2048], ["Ca", "2g", 0, 0, 0.4021], ["La", "1a", 0, 0, 0], ["Ag", "1d", 0.5, 0.5, 0.5], ["Ag", "2h", 0.5, 0.5, 0.1054], ["Ag", "2h", 0.5, 0.5, 0.3041]], "relaxed_in": "r²SCAN", "starting_structure": "a calculated one from the Alexandria database"}, "ground_state": {"method": "r²SCAN", "program": "dft", "energy_above_hull_meV_per_atom": 30, "magnetic_order": "none"}, "notes_on_the_results": {"notes": ["The plasma frequency is 4.81 eV in the ab plane and 3.85 along c, with a root mean square of 4.51. On their own k-mesh, these sums have 0.79 states per eV and atom at the Fermi level.", "The resistivity times λ is 11.8 × 10⁻¹⁶ Ω m² in the ab plane and 19.2 along c, with a harmonic mean of 13.6."]}, "run_times": {"this_property": ["r²SCAN single point with band energies (10 atoms, 256 k-points, bands at 45 k-points): 28 s on 4 vCPUs (AMD EPYC).", "r²SCAN single point with band energies, 9 runs (10 atoms, 256 k-points): from 13 s (bands at 240 k-points) to 27 s (bands at 684 k-points) on 16 vCPUs (AMD EPYC), summing to 3.0 min.", "BoltzTraP2, band interpolation and Boltzmann transport, 5 runs (10 atoms, 9 bands): from 6 s (45 irreducible k-points) to 22 s (1,368 irreducible k-points) on 4 vCPUs (AMD EPYC), summing to 55 s.", "Together these used 54 vCPU-minutes."]}}